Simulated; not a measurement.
{"material": "Sb(0001) on PbF₂(110) (fluorite structure)", "family": "metal films on oxides and halides", "design": {"metal": "Sb(0001)", "substrate": "PbF2(110)"}, "interface": "Sb(0001) on PbF₂(110) (fluorite structure)", "metal_structure": "α-arsenic", "model": "A clean film on a clean face, at 0 K. It is strained to a common cell with at least six of its atoms to a layer, and never to a smaller one or a multiple of that, even where the two lattices match, so it usually meets the face at many different sites. The work of adhesion is the work to part them, or twice the metal's surface energy if that is less. The contact angle follows from it by the Young–Dupré equation.", "method": "r²SCAN+rVV10 with PAW, in the DFT code. The learned potential PET-MAD searched for the face's reconstruction and the film's placing, and DFT relaxed the lowest that it found, with the ceramic's lower half held and the film's outer layers rigid. There is no dipole correction. The metal's surface energy is for the film's own strain, by r²SCAN+rVV10, with its own PAW datasets and a smooth cutoff centred on 300 eV. The crystal was strained in the plane as the film is, and its planes' spacing was relaxed. A slab of eight such planes, with one cell in the plane and so no room to reconstruct, was relaxed along its normal, and counted from that crystal. Left free, its planes had moved sideways by under 0.5 Å. With no strain that method gives 0.29 J/m², against 0.30 at 450 eV in the DFT code. Each material's crystal and the ceramic's surface energy were calculated once beforehand, and aren't among this design's timed runs. The crystals are from the DFT code, and a surface energy whose method isn't given above is from the DFT code.", "check_against_measurements": {"summary": "The work of adhesion was compared with published wetting, mostly read at second hand (Harding 1970, Ogino 1973, Li 1992, Gladkikh 2015, and others). Nearly all is of liquid drops, whose works were divided by 0.78, the median ratio of the liquids' measured tensions to the calculated surface energies. On 46 pairs, changes were 0.73 J/m² off, against 0.84 for predicting none, but changes of substrate alone were no better than predicting none, and Fe, Co and Ni on silica came out about 1 J/m² too low. So the least change is supported only for a change of metal. A single contact angle, fitted to all pairs, does better, at 0.60. Pairs that reacted in the laboratory were left out, though some are allowed here, such as Ti on MgO. The angle was not scored, and the height and the barrier are unchecked. Three pairs that were found later, on Y₂O₃ and BaTiO₃, were missed by 0.4 to 0.6 J/m², and leave those figures nearly as they are. Only 16 of the listed crystals were compared, so the rest are unchecked, as are films of Sb, Bi and compounds.", "properties": {"work of adhesion": {"bar": "missed, with an error in a change of 0.73 J/m² where at most 0.45 was allowed, and 73% of signs right where 80% were needed", "least_change_taken_as_resolved": "0.8 J/m²"}}, "failed": {"a work of adhesion's change between two substrates": "an error in a change of 0.68 J/m², against a bar of 0.45 and 0.60 for predicting no change"}}, "warnings": ["There is no spin–orbit coupling, which weakens the bonds of metallic bismuth, and lowers the conduction edge of a compound of lead or bismuth."], "caution": "Some of these results are doubtful; see the notes after them.", "work_of_adhesion_J_per_m2": 0.22, "work_to_part_J_per_m2": 0.22, "work_to_part_before_sides_relax_J_per_m2": 0.23, "work_to_part_by_PET_MAD_J_per_m2": 0.09, "given_back_as_sides_relax_J_per_m2": {"film": 0.0, "ceramic": 0.01}, "contact_angle_degrees": 89, "metal_surface_energy_J_per_m2": 0.22, "ceramic_surface_energy_mean_of_both_faces_J_per_m2": null, "first_layer_above_highest_ceramic_atom_angstrom": 3.33, "first_layer_to_nearest_ceramic_atom": {"Sb–F": {"least_angstrom": 3.46, "mean_angstrom": 3.68, "film_atoms": 10, "film_atoms_near_the_least": 8, "near_means_within_angstrom": 0.35}, "Sb–Pb": {"least_angstrom": 3.53, "mean_angstrom": 3.93, "film_atoms": 10, "film_atoms_near_the_least": 5, "near_means_within_angstrom": 0.35}}, "in_the_top_angstrom_of_a_cell_of_the_bare_face": "1 Pb and 2 F", "area_angstrom2": 147.2, "film_principal_strains": [-0.0375, -0.057], "angle_as_laid_between_film_shortest_in_plane_bond_and_face_shortest_repeat_degrees": 25.2, "k_mesh": [4, 2, 1], "electron_barrier_with_HSE06_edges_eV": 2.53, "ceramic_HSE06_gap_on_its_mesh_eV": 5.74, "barrier_range_over_the_middle_atoms_eV": 0.45, "barrier_definition": "The bulk's HSE06 conduction edge, lined up on the electrostatic potential at the slab's middle atoms, less the slab's r²SCAN+rVV10 Fermi level. The range is the span of those atoms' line-ups. That span is between single sites of a thin, relaxed slab, and isn't the mean's error. In 173 test designs the innermost atoms alone moved the mean by at most about 0.25 eV.", "crystals": ["PbF₂ is indexed in Fm-3m, with a = 5.891 Å, as DFT relaxed it. It started from the Crystallography Open Database's entry 9014557, which PET-MAD relaxed first.", "Sb is indexed in R-3m, with a = 4.328 Å, c = 11.344 Å, as DFT relaxed it. It started from the Crystallography Open Database's entry 9009655, which PET-MAD relaxed first."], "structure_relaxed_by_PET_MAD": {"cell_angstrom": [[4.165, 5.891, 0.0], [-16.661, 11.781, 0.0], [0.0, 0.0, 30.459]], "elements": ["F", "F", "F", "F", "F", "F", "Pb", "Pb", "Pb", "Pb", "Pb", "Pb", "F", "F", "F", "F", "F", "F", "F", "F", "F", "F", "F", "F", "Pb", "Pb", "Pb", "Pb", "Pb", "Pb", "F", "F", "F", "F", "F", "F", "F", "F", "F", "F", "F", "F", "Pb", "Pb", "Pb", "Pb", "Pb", "Pb", "F", "F", "F", "F", "F", "F", "F", "F", "F", "F", "F", "F", "Pb", "Pb", "Pb", "Pb", "Pb", "Pb", "F", "F", "F", "F", "F", "F", "Sb", "Sb", "Sb", "Sb", "Sb", "Sb", "Sb", "Sb", "Sb", "Sb", "Sb", "Sb", "Sb", "Sb", "Sb", "Sb", "Sb", "Sb", "Sb", "Sb", "Sb", "Sb", "Sb", "Sb", "Sb", "Sb", "Sb", "Sb", "Sb", "Sb", "Sb", "Sb", "Sb", "Sb", "Sb", "Sb", "Sb", "Sb", "Sb", "Sb", "Sb", "Sb", "Sb", "Sb", "Sb", "Sb", "Sb", "Sb", "Sb", "Sb", "Sb", "Sb", "Sb", "Sb", "Sb", "Sb", "Sb", "Sb", "Sb", "Sb"], "positions_angstrom": [[-10.414, 13.148, 5.55], [-6.249, 7.258, 5.55], [-6.249, 13.148, 5.55], [-2.083, 7.258, 5.55], [-14.579, 13.148, 5.55], [2.082, 7.258, 5.55], [-12.489, 11.781, 5.5], [-8.324, 5.89, 5.5], [-8.324, 11.781, 5.5], [-4.159, 5.89, 5.5], [-16.655, 11.781, 5.5], [0.007, 5.89, 5.5], [-14.58, 10.412, 5.549], [-6.249, 10.412, 5.549], [-10.414, 10.412, 5.549], [-6.249, 4.522, 5.549], [2.082, 4.522, 5.549], [-2.083, 4.522, 5.549], [-12.496, 16.199, 7.384], [-8.331, 10.309, 7.384], [-12.496, 10.309, 7.384], [-4.165, 10.309, 7.384], [0.0, 4.418, 7.384], [-4.165, 4.418, 7.384], [-10.413, 14.727, 7.384], [-6.248, 8.836, 7.384], [-10.413, 8.836, 7.384], [-2.083, 8.836, 7.384], [2.083, 2.945, 7.384], [-2.083, 2.945, 7.384], [-12.496, 13.254, 7.384], [-8.331, 7.363, 7.384], [-8.331, 13.254, 7.384], [-4.165, 7.363, 7.384], [0.0, 1.473, 7.384], [0.0, 7.363, 7.384], [-10.414, 13.29, 9.743], [-6.258, 7.41, 9.745], [-10.403, 7.41, 9.746], [-2.08, 7.393, 9.73], [-14.576, 13.272, 9.703], [-2.082, 1.527, 9.75], [-12.495, 11.773, 9.767], [-8.33, 5.89, 9.783], [-8.331, 11.783, 9.762], [-4.168, 5.883, 9.761], [-0.002, -0.001, 9.763], [-0.0, 5.896, 9.766], [-14.58, 10.251, 9.745], [-6.234, 10.262, 9.743], [-10.413, 10.265, 9.736], [-6.255, 4.369, 9.739], [2.085, 4.396, 9.7], [-2.082, 4.375, 9.746], [-12.495, 16.136, 11.601], [-8.329, 10.243, 11.582], [-12.494, 10.239, 11.606], [-4.167, 10.252, 11.628], [0.006, 4.357, 11.598], [-4.178, 4.354, 11.603], [-10.418, 14.721, 11.61], [-6.248, 8.836, 11.61], [-10.414, 8.837, 11.611], [-2.086, 8.822, 11.604], [-14.583, 14.724, 11.571], [-2.083, 2.949, 11.617], [-12.496, 13.308, 11.606], [-8.326, 7.412, 11.63], [-8.319, 13.307, 11.598], [-4.171, 7.419, 11.581], [0.003, 1.534, 11.603], [-0.0, 7.421, 11.615], [2.377, 6.976, 15.151], [6.117, 8.735, 15.215], [-0.954, 9.327, 15.163], [2.788, 11.099, 15.111], [-4.313, 11.681, 15.059], [-0.548, 13.464, 15.122], [-7.641, 14.035, 15.152], [-3.886, 15.794, 15.14], [-10.956, 16.39, 15.161], [-7.213, 18.156, 15.114], [5.134, 10.929, 16.761], [4.731, 6.776, 16.784], [1.816, 13.264, 16.748], [1.418, 9.16, 16.764], [-1.5, 15.637, 16.74], [-1.956, 11.513, 16.716], [-4.854, 17.965, 16.748], [-5.253, 13.828, 16.742], [-8.153, 20.317, 16.775], [-8.582, 16.21, 16.764], [3.797, 8.991, 19.667], [3.38, 4.868, 19.667], [0.465, 11.347, 19.667], [0.048, 7.224, 19.667], [-2.868, 13.704, 19.667], [-3.284, 9.58, 19.667], [-6.2, 16.06, 19.667], [-6.616, 11.936, 19.667], [-9.532, 18.416, 19.667], [-9.949, 14.293, 19.667], [2.408, 7.028, 21.178], [6.157, 8.795, 21.178], [-0.924, 9.384, 21.178], [2.825, 11.151, 21.178], [-4.256, 11.74, 21.178], [-0.507, 13.507, 21.178], [-7.588, 14.096, 21.178], [-3.84, 15.864, 21.178], [-10.921, 16.453, 21.178], [-7.172, 18.22, 21.178], [5.185, 10.955, 23.449], [4.769, 6.831, 23.449], [1.853, 13.311, 23.449], [1.436, 9.188, 23.449], [-1.479, 15.667, 23.449], [-1.896, 11.544, 23.449], [-4.812, 18.024, 23.449], [-5.228, 13.9, 23.449], [-8.144, 20.38, 23.449], [-8.56, 16.256, 23.449], [3.797, 8.991, 24.959], [3.38, 4.868, 24.959], [0.465, 11.347, 24.959], [0.048, 7.224, 24.959], [-2.868, 13.704, 24.959], [-3.284, 9.58, 24.959], [-6.2, 16.06, 24.959], [-6.616, 11.936, 24.959], [-9.532, 18.416, 24.959], [-9.949, 14.293, 24.959]]}, "structure_relaxed_by_DFT": {"cell_angstrom": [[4.165, 5.891, 0.0], [-16.661, 11.781, 0.0], [0.0, 0.0, 30.459]], "elements": ["F", "F", "F", "F", "F", "F", "Pb", "Pb", "Pb", "Pb", "Pb", "Pb", "F", "F", "F", "F", "F", "F", "F", "F", "F", "F", "F", "F", "Pb", "Pb", "Pb", "Pb", "Pb", "Pb", "F", "F", "F", "F", "F", "F", "F", "F", "F", "F", "F", "F", "Pb", "Pb", "Pb", "Pb", "Pb", "Pb", "F", "F", "F", "F", "F", "F", "F", "F", "F", "F", "F", "F", "Pb", "Pb", "Pb", "Pb", "Pb", "Pb", "F", "F", "F", "F", "F", "F", "Sb", "Sb", "Sb", "Sb", "Sb", "Sb", "Sb", "Sb", "Sb", "Sb", "Sb", "Sb", "Sb", "Sb", "Sb", "Sb", "Sb", "Sb", "Sb", "Sb", "Sb", "Sb", "Sb", "Sb", "Sb", "Sb", "Sb", "Sb", "Sb", "Sb", "Sb", "Sb", "Sb", "Sb", "Sb", "Sb", "Sb", "Sb", "Sb", "Sb", "Sb", "Sb", "Sb", "Sb", "Sb", "Sb", "Sb", "Sb", "Sb", "Sb", "Sb", "Sb", "Sb", "Sb", "Sb", "Sb", "Sb", "Sb", "Sb", "Sb"], "positions_angstrom": [[-10.414, 13.148, 5.55], [-6.249, 7.258, 5.55], [-6.249, 13.148, 5.55], [-2.083, 7.258, 5.55], [-14.579, 13.148, 5.55], [2.082, 7.258, 5.55], [-12.489, 11.781, 5.5], [-8.324, 5.89, 5.5], [-8.324, 11.781, 5.5], [-4.159, 5.89, 5.5], [-16.655, 11.781, 5.5], [0.007, 5.89, 5.5], [-14.58, 10.412, 5.549], [-6.249, 10.412, 5.549], [-10.414, 10.412, 5.549], [-6.249, 4.522, 5.549], [2.082, 4.522, 5.549], [-2.083, 4.522, 5.549], [-12.496, 16.199, 7.384], [-8.331, 10.309, 7.384], [-12.496, 10.309, 7.384], [-4.165, 10.309, 7.384], [0.0, 4.418, 7.384], [-4.165, 4.418, 7.384], [-10.413, 14.727, 7.384], [-6.248, 8.836, 7.384], [-10.413, 8.836, 7.384], [-2.083, 8.836, 7.384], [2.083, 2.945, 7.384], [-2.083, 2.945, 7.384], [-12.496, 13.254, 7.384], [-8.331, 7.363, 7.384], [-8.331, 13.254, 7.384], [-4.165, 7.363, 7.384], [0.0, 1.473, 7.384], [0.0, 7.363, 7.384], [-10.425, 13.278, 9.699], [-6.264, 7.415, 9.705], [-10.401, 7.407, 9.701], [-2.076, 7.39, 9.674], [-14.577, 13.259, 9.644], [-2.082, 1.536, 9.723], [-12.499, 11.767, 9.726], [-8.33, 5.896, 9.73], [-8.331, 11.786, 9.692], [-4.167, 5.882, 9.699], [-0.001, 0.003, 9.721], [0.001, 5.9, 9.722], [-14.58, 10.244, 9.716], [-6.232, 10.271, 9.699], [-10.426, 10.267, 9.693], [-6.258, 4.379, 9.688], [2.083, 4.418, 9.64], [-2.08, 4.385, 9.71], [-12.494, 16.132, 11.532], [-8.331, 10.241, 11.476], [-12.502, 10.236, 11.562], [-4.166, 10.252, 11.552], [0.012, 4.361, 11.532], [-4.177, 4.357, 11.518], [-10.413, 14.71, 11.562], [-6.248, 8.843, 11.556], [-10.409, 8.839, 11.554], [-2.089, 8.826, 11.534], [-14.579, 14.729, 11.493], [-2.087, 2.958, 11.574], [-12.511, 13.307, 11.537], [-8.327, 7.424, 11.562], [-8.323, 13.313, 11.5], [-4.17, 7.431, 11.483], [0.004, 1.543, 11.538], [-0.001, 7.433, 11.552], [2.384, 6.951, 14.89], [6.104, 8.729, 15.013], [-0.952, 9.336, 14.942], [2.791, 11.11, 14.845], [-4.308, 11.678, 14.841], [-0.553, 13.449, 14.9], [-7.644, 14.024, 14.93], [-3.887, 15.796, 14.909], [-10.96, 16.422, 14.897], [-7.202, 18.146, 14.836], [5.121, 10.946, 16.506], [4.711, 6.758, 16.545], [1.82, 13.25, 16.49], [1.444, 9.151, 16.475], [-1.502, 15.632, 16.488], [-1.959, 11.513, 16.491], [-4.871, 17.96, 16.496], [-5.254, 13.826, 16.494], [-8.124, 20.313, 16.483], [-8.585, 16.23, 16.481], [3.798, 8.992, 19.15], [3.381, 4.869, 19.15], [0.466, 11.348, 19.15], [0.049, 7.225, 19.15], [-2.867, 13.705, 19.15], [-3.283, 9.581, 19.15], [-6.199, 16.061, 19.15], [-6.615, 11.938, 19.15], [-9.531, 18.417, 19.15], [-9.948, 14.294, 19.15], [2.41, 7.029, 20.66], [6.158, 8.796, 20.66], [-0.923, 9.385, 20.66], [2.826, 11.152, 20.66], [-4.255, 11.741, 20.66], [-0.506, 13.508, 20.66], [-7.587, 14.097, 20.66], [-3.838, 15.865, 20.66], [-10.92, 16.454, 20.66], [-7.171, 18.221, 20.66], [5.186, 10.956, 22.932], [4.77, 6.832, 22.932], [1.854, 13.312, 22.932], [1.438, 9.188, 22.932], [-1.478, 15.668, 22.932], [-1.895, 11.545, 22.932], [-4.81, 18.025, 22.932], [-5.227, 13.901, 22.932], [-8.143, 20.381, 22.932], [-8.559, 16.257, 22.932], [3.798, 8.992, 24.442], [3.381, 4.869, 24.442], [0.466, 11.348, 24.442], [0.049, 7.225, 24.442], [-2.867, 13.705, 24.442], [-3.283, 9.581, 24.442], [-6.199, 16.061, 24.442], [-6.615, 11.938, 24.442], [-9.531, 18.417, 24.442], [-9.948, 14.294, 24.442]]}, "notes_on_the_results": {"warnings": ["To fit the cell, the film's area is reduced by over 5%. The metal's surface energy is that strained film's. The comparison with measurements used unstrained ones, so it doesn't test this one.", "The work to part, the contact angle and any cap on the work of adhesion are the strained film's too. A thick film or a drop would shed the strain, and its values would need a less strained cell."], "why_null": "Values of ceramic_surface_energy_mean_of_both_faces_J_per_m2 that aren't known to be sound are left out."}, "run_times": ["search of a film's placings with PET-MAD (132 atoms): 61 s on 16 vCPUs (Intel Xeon).", "r²SCAN+rVV10 relaxation of a slab, 5 runs (60 to 132 atoms): 97 to 303 s each on 16 vCPUs (AMD EPYC).", "r²SCAN+rVV10 relaxation of a joined cell (132 atoms): 746 s on 32 vCPUs (AMD EPYC).", "r²SCAN+rVV10 relaxation of a bare slab, 2 runs (72 atoms): 71 to 114 s each on 16 vCPUs (AMD EPYC).", "r²SCAN+rVV10 relaxation of a bare film in the DFT code, 2 runs (60 atoms): 152 to 272 s each on 16 vCPUs (AMD EPYC, Intel Xeon).", "r²SCAN+rVV10 single point of a crystal (3 atoms): 6 s on 16 vCPUs (Intel Xeon).", "HSE06 single point of a crystal (3 atoms): 10 s on 16 vCPUs (Intel Xeon).", "r²SCAN+rVV10 single point of a joined cell (132 atoms): 73 s on 32 vCPUs (AMD EPYC).", "r²SCAN+rVV10 relaxation of a metal's crystal and slab, 4 runs (8 atoms): 15 to 65 s each on 16 vCPUs (AMD EPYC, Intel Xeon)."]}